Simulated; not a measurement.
{"formula": "Y3VPt12", "space_group": "P4/mmm", "property": "plasma frequency and Fermi velocity", "method": {"name": "r²SCAN", "program": "The DFT code and BoltzTraP2 26.3.1", "known_error": "In our tests on 28 metals, its plasma frequencies missed the measured ones by 13% in the median and were mostly too high, most of all in the magnets Fe and FeSn, at 1.7 and 2.6 times the measured."}, "notes": ["BoltzTraP2 interpolated the bands from 9537 irreducible k-points. The sums over the Fermi surface are at 300 K, without spin–orbit coupling. The plasma frequency is Drude's, unscreened. All electrons are taken to have one mean free path λ, which isn't calculated. Correlations that make electrons heavier are left out.", "These are the figures of the magnetic order that is given, and can change much with that order.", "The remaining notes are on the crystal's structure and ground state.", "r²SCAN can give a metal moments that are too large, or that the real one lacks, and can choose the wrong order."], "caution": "The crystal's structure or ground state is in some doubt; see the notes after the results.", "structure": {"cell": {"a": 4.043, "c": 16.22}, "sites": [["Y", "1a", 0, 0, 0], ["Y", "2g", 0, 0, 0.2546], ["V", "1b", 0, 0, 0.5], ["Pt", "1c", 0.5, 0.5, 0], ["Pt", "1d", 0.5, 0.5, 0.5], ["Pt", "2h", 0.5, 0.5, 0.2578], ["Pt", "4i", 0, 0.5, 0.1284], ["Pt", "4i", 0, 0.5, 0.3871]], "relaxed_in": "r²SCAN", "starting_structure": "a calculated one from the Alexandria database"}, "values": {"plasma_frequency_eV": 3.55, "rms_fermi_velocity_1e5_m_per_s": 3.39, "resistivity_times_mean_free_path_1e-16_ohm_m2": 15.4, "lowest_plasma_frequency_eV": 2.61, "highest_plasma_frequency_eV": 3.93, "resistivity_times_mean_free_path_along_best_axis_1e-16_ohm_m2": 12.4, "resistivity_times_mean_free_path_along_worst_axis_1e-16_ohm_m2": 29.5, "spin_polarisation_of_current_percent": -5}, "ground_state": {"method": "r²SCAN", "program": "dft", "energy_above_hull_meV_per_atom": 11, "magnetic_order": "ferromagnetic", "kind_of_order_is_decided_in_this_method": false}, "notes_on_the_results": {"notes": ["The plasma frequency is 3.93 eV in the ab plane and 2.61 along c, with a root mean square of 3.55.", "The resistivity times λ is 12.4 × 10⁻¹⁶ Ω m² in the ab plane and 29.5 along c, with a harmonic mean of 15.4.", "The mean plasma frequency is 2.45 eV for the majority spin and 2.56 eV for the minority spin, which add in squares. In these sums the two spins have 0.42 and 0.28 states per eV and atom, with root-mean-square velocities of 3.02 and 3.88 × 10⁵ m/s. With one relaxation time, the current's spin polarisation is 5%, in favour of the minority spin.", "The remaining notes are on the crystal's structure and ground state.", "The magnetic order is undecided, since the lowest states are too close to rank with confidence."]}, "run_times": {"this_property": ["r²SCAN single point with band energies, 64 runs (16 atoms, 784 k-points, spin-polarised): from 63 s (bands at 160 k-points) to 6.0 min (bands at 318 k-points) on 16 vCPUs, summing to 1.9 h.", "BoltzTraP2, band interpolation and Boltzmann transport, 5 runs (16 atoms): from 6 s (25 bands, 90 irreducible k-points) to 21 s (27 bands, 1,309 irreducible k-points) on 4 vCPUs (Intel Xeon), summing to 52 s.", "BoltzTraP2, band interpolation and Boltzmann transport, 2 runs (16 atoms, 27 bands): 80 s (3,570 irreducible k-points) and 11 min (9,537 irreducible k-points) on 32 vCPUs (AMD EPYC).", "Together these used 38 vCPU-hours."]}}